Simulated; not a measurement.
{"formula": "Hf4IrCu", "space_group": "Cmmm", "property": "relaxed structure and formation energy", "method": {"name": "r²SCAN", "program": "dft", "known_error": "On alloys and other crystals with few anions or none in our tests, it missed measured formation enthalpies by 0.05 eV per atom and volumes by 1.5% on average. Its competing phases and elements may have used any of our builds. Put on one zero, their energies agreed within 0.13 meV per atom in nine of ten, but about one magnetic run in fifty ended in another state."}, "notes": ["A learned potential took the relaxation's first steps, and DFT finished it. No distortion of lower symmetry was looked for, except any that an order of spins or orbitals brings, so the crystal may be unstable against one.", "The values with spin–orbit coupling rest on a further run, with no atom moved. All the others leave it out.", "The hull is built from a list of measured and predicted phases of these elements, in the same method. Most of those were relaxed by a learned potential and then loosely by DFT, which in a few left the potential's cell as it was.", "In our tests the cohesive energies of 22 transition metals missed by 0.4 eV per atom on average, and a compound carries its elements' errors in proportion.", "The states at the Fermi level are averaged over about 0.1 eV.", "A label such as Hf1 counts that element's sites, in the structure's order.", "The formation energy is relative to hcp Hf, fcc Ir and fcc Cu.", "Our list of phases has no other structure of this formula, so none was compared."], "structure": {"cell": {"a": 4.573, "b": 10.674, "c": 4.567}, "sites": [["Hf", "4i", 0, 0.3456, 0], ["Hf", "4j", 0, 0.1552, 0.5], ["Ir", "2a", 0, 0, 0], ["Cu", "2c", 0.5, 0, 0.5]], "relaxed_in": "r²SCAN", "before_relaxation": {"source": "a calculated one from the Alexandria database", "space_group": "Cmmm", "cell": {"a": 4.591, "b": 10.738, "c": 4.593}, "sites": [["Hf", "4i", 0, 0.3457, 0], ["Hf", "4j", 0, 0.1553, 0.5], ["Ir", "2a", 0, 0, 0], ["Cu", "2c", 0.5, 0, 0.5]]}}, "values": {"formation_energy_eV_per_atom": -0.455, "energy_above_hull_meV_per_atom": 28, "cohesive_energy_eV_per_atom": 6.53, "band_gap_eV": 0.0, "states_at_fermi_level_per_eV_per_atom": 0.44, "unenhanced_sommerfeld_coefficient_mJ_per_K2_per_mol_of_atoms": 1.04, "density_g_per_cm3": 14.45, "volume_Å3_per_atom": 18.58, "magnetic_order": "none", "formation_energy_with_spin_orbit_eV_per_atom": -0.458, "band_gap_with_spin_orbit_eV": 0.0, "states_at_fermi_level_with_spin_orbit_per_eV_per_atom": 0.44, "dimensions_of_bonding": 3, "is_polar": false, "nearest_neighbours_Å": {"Hf–Cu": 2.82, "Hf–Ir": 2.82}, "neighbours": {"Hf1": "2 Cu at 2.82 Å, 2 Ir at 2.82 Å and 9 Hf (4 at 3.06, 4 at 3.23 and 1 at 3.30 Å)", "Hf2": "2 Ir at 2.82 Å, 2 Cu at 2.82 Å and 9 Hf at 3.05 to 3.31 Å", "Ir": "8 Hf at 2.82 Å and 4 Cu at 3.23 Å", "Cu": "8 Hf at 2.82 Å and 4 Ir at 3.23 Å"}, "lowest_mixture_of_other_formulas": [{"formula": "Hf2Cu", "space_group": "I4/mmm", "share_of_atoms": 0.5, "formation_energy_eV_per_atom": -0.153, "structure_is_from": "the Materials Project"}, {"formula": "Hf2Ir", "space_group": "Pnma", "share_of_atoms": 0.5, "formation_energy_eV_per_atom": -0.812, "structure_is_from": "OQMD"}], "energy_above_that_mixture_meV_per_atom": 28}, "notes_on_the_results": {"notes": ["No lower state came from starting with parallel spins."]}, "run_times": {"relaxation_and_ground_state": ["The learned potential PET-MAD, first guess at the structure, which DFT may not use (6 atoms): 11 s on 4 vCPUs (Intel Xeon).", "r²SCAN single point, 5 runs (6 atoms): from 9 s (288 k-points, light settings) to 33 s (864 k-points) on 4 vCPUs, summing to 84 s.", "r²SCAN relaxation (6 atoms, 320 k-points, 5 steps): 31 s on 4 vCPUs (Intel Xeon).", "r²SCAN single point with band energies (6 atoms, 420 k-points, bands at 335 k-points): 10 s on 16 vCPUs (AMD EPYC).", "r²SCAN single point with density of states (6 atoms, 192 k-points, 1,536-point k-mesh for the density of states): 33 s on 4 vCPUs (Intel Xeon).", "r²SCAN+SOC single point with density of states (6 atoms, 192 k-points, 1,536-point k-mesh for the density of states): 28 s on 16 vCPUs (AMD EPYC).", "Together these used 21 vCPU-minutes."]}}